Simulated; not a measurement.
{"formula": "Ba2TiGe2O8", "space_group": "P4bm", "property": "lattice thermal conductivity", "of": {"temperature_K": 300}, "method": {"name": "harmonic phonons by finite displacements in r²SCAN", "program": "Our DFT code for the forces and phonopy 4.13 for the interpolation, with our own scripts for the force constants and sums", "known_error": "In our tests of r²SCAN, 11 of 136 crystals with a measured structure had an imaginary mode, and in 7 crystals whose lowest mode was at 20i to 73i cm⁻¹, VASP's lay within 9 cm⁻¹ of it."}, "notes": ["The remaining notes are on the crystal's structure and ground state.", "A measured crystal that otherwise matches it is reported with a distortion to a lower symmetry, which the calculated one lacks.", "In a wide-gap oxide of Ti, V, Nb, Ta, Mo or W, the gap in r²SCAN is typically 0 to 15% below the measured edge of absorption, by our tests."], "structure": {"cell": {"a": 8.762, "c": 5.366}, "sites": [["Ba", "4c", 0.172, 0.672, 0], ["Ti", "2a", 0, 0, 0.4425], ["Ge", "4c", 0.3681, 0.8681, 0.4784], ["O", "2a", 0, 0, 0.7568], ["O", "2b", 0.5, 0, 0.3416], ["O", "4c", 0.3729, 0.8729, 0.7971], ["O", "8d", 0.0807, 0.1985, 0.3297]], "relaxed_in": "r²SCAN", "starting_structure": "a calculated one from the Materials Project"}, "values": {"conductivity_W_per_m_K": null}, "ground_state": {"method": "r²SCAN", "program": "our DFT code", "energy_above_hull_meV_per_atom": 9, "magnetic_order": "none"}, "notes_on_the_results": {"notes": ["No conductivity was calculated, since the Boltzmann equation needs every phonon to be real.", "There are imaginary modes at 5 of the 6 wavevectors that were calculated. The lowest calculated mode is 53i cm⁻¹ at A. It has 66% of its kinetic energy on O, 18% on Ba and 15% on Ge, and moves the atoms mostly perpendicular to c. O moves furthest. So the crystal would distort at 0 K, unless zero-point motion prevents it. Heat can make such a structure stable, which harmonic phonons can't show. The interpolation between the waves goes down to 70i cm⁻¹, which may be its own error."]}, "run_times": {"this_property": ["Our DFT code, r²SCAN single point (26 atoms, 32 k-points): 32 s on 4 vCPUs (AMD EPYC).", "Our DFT code, r²SCAN single point, 100 runs: from 12 s (26 atoms, 32 k-points) to 38 s (52 atoms, 16 k-points) on 16 vCPUs (AMD EPYC), summing to 42 min.", "Our DFT code, r²SCAN DFPT permittivity and Born charges with their ground state (26 atoms, 24 k-points, further k-points of its own for the field's response): 19 s on 16 vCPUs (AMD EPYC).", "phonopy, phonon spectrum and thermal properties from given force constants (26 atoms): 4 s on 4 vCPUs (AMD EPYC).", "phonopy, phonon density of states from given force constants (26 atoms): 2 s on 4 vCPUs (AMD EPYC).", "Together these used 11 vCPU-hours."]}}